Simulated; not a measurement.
{"conductor": "NiAl (CsCl type)", "boundary": "Σ37 (743)[-111] symmetric tilt boundary", "disorientation_deg": 50.6, "series": ["The resistance of grain boundaries in NiAl (CsCl type): symmetric tilt about [-111]", "The resistance of the Σ37 (743)[-111] symmetric tilt boundary in cubic conductors"], "method": "Landauer transmission at zero bias between two semi-infinite perfect crystals, from plane-wave PAW DFT in our DFT code, in r²SCAN, PBEsol and LAK (the meta-GGA of Lebeda, Aschebrock and Kümmel), all on one structure. The junction's potential comes from a slab of 322 atoms, with about 15 Å or more of each crystal, k-points that span 57 Å or more, Fermi–Dirac occupations at 300 K and no search for lower electronic states. Each crystal's potential comes from a bulk run of its own. The plane waves fade out smoothly around 480 eV in r²SCAN, 360 eV in PBEsol and 570 eV in LAK. The conductance per area, G, is averaged over the electrons' energies at 300 K, with the atoms at rest, and is summed over 403 inequivalent k-points in r²SCAN, which the program refined. With G₁ and G₂ the perfect crystals' ballistic conductances, the specific resistance is 1/G − (1/G₁ + 1/G₂)/2, a formula that takes the arriving electrons' directions to be randomised. 1 fΩ m² is 10⁻¹⁵ Ω m². In r²SCAN, PBEsol and LAK we left out the program's second self-consistent run, at 300 K and on refined k-points.", "structure_found_by": "The clean boundary is flat, ordered and at 0 K. 5,056 trials on interatomic potentials, ranked by the learned potential PET-MAD, proposed its forms, at the crystal's own composition. r²SCAN relaxed the best in a periodic bicrystal, whose boundaries are about 12 Å apart, and this is the lowest that ended soundly, or the simplest that ties with it. It was then set between two perfect crystals at r²SCAN's lattice, which were held at the offset of that bicrystal's grains, and r²SCAN relaxed the 24 Å between them again, in a slab with about 7 Å or more of each.", "tests": "On 15 ordered grain boundaries in 11 conductors, 25 Å of each crystal in the slab changed the resistance by at most 0.5%. Relaxing a region about 10 Å thicker around each of those boundaries changed its resistance by at most 2%. As a second code, SIESTA with TBtrans repeated 200 of our smaller ordered boundaries in PBEsol, on the same structures and by the same formula. Of those, 95 had a guest, and 183 were drawn at random. It gave no result on 2 more. Our DFT code's whole resistance differed from SIESTA's by a median 1.3%, and by at most 20%.", "lab_check": "We found no usable measurement of the resistance of a boundary or fault in such a compound. On elemental metals' clean boundaries this method missed its lab check, as in earlier studies, since real polycrystals resisted up to several times as much.", "doubts": ["Some of these results are doubtful; see the notes after them."], "results": {"r²SCAN": {"specific_resistance_fOhm_m2": 0.432, "conductance_per_fOhm_m2": 0.7211, "perfect_crystal's_ballistic_conductance_per_fOhm_m2": 1.05, "percent_of_channels_reflected": 31.2, "program's_estimate_of_the_k_sum's_error_in_the_conductance_percent": 0.6}, "PBEsol": {"specific_resistance_fOhm_m2": 0.414, "conductance_per_fOhm_m2": 0.7327, "perfect_crystal's_ballistic_conductance_per_fOhm_m2": 1.05, "percent_of_channels_reflected": 30.3, "program's_estimate_of_the_k_sum's_error_in_the_conductance_percent": 0.6}, "LAK": {"specific_resistance_fOhm_m2": 0.462, "conductance_per_fOhm_m2": 0.7049, "perfect_crystal's_ballistic_conductance_per_fOhm_m2": 1.04, "percent_of_channels_reflected": 32.5, "program's_estimate_of_the_k_sum's_error_in_the_conductance_percent": 0.6}}, "range_across_methods_as_percent_of_their_mean": 11.0, "resistivity_that_one_such_boundary_across_a_line_every_10_nm_would_add_uOhm_cm": {"r²SCAN": 4.32, "PBEsol": 4.14, "LAK": 4.62}, "copper_calculated_likewise": {"boundary": "Σ5 (210)[001] symmetric tilt boundary", "specific_resistance_fOhm_m2": {"r²SCAN": 0.142, "PBEsol": 0.14, "LAK": 0.146}, "this_boundary's_over_that": {"r²SCAN": 3.0, "PBEsol": 3.0, "LAK": 3.2}}, "the_boundary": {"about": "In r²SCAN, for the clean boundary in the periodic bicrystal. A bond joins unlike atoms within 3.1 Å. An atom is disturbed if its neighbours lie, as a root mean square, over a tenth of the shortest bond from their places in either grain. The grains are distorted even in their middles, so the bicrystal's two boundaries interact. ", "lattice_constants_A": [2.864, 2.864, 2.864], "energy_J_m2": 0.972, "excess_volume_A3_per_A2": 0.16, "repeat's_area_A2": 70.5, "the_boundary's_plane_is": "no mirror or glide plane", "disturbed_atoms_per_nm2": 36.9, "net_bonds_missing_per_nm2": 12.8, "shortest_distances_A": {"bicrystal": {"Al–Al": 2.57, "Al–Ni": 2.33, "Ni–Ni": 2.49}, "bulk": {"Al–Al": 2.86, "Al–Ni": 2.48, "Ni–Ni": 2.86}}}, "its_electrons": {"method": "r²SCAN", "percent_reflected_at_0.15_eV_below_the_Fermi_level_at_it_and_0.15_eV_above": [33, 31, 30], "least_and_most_Bader_charge_e": {"between_the_crystals": {"Al": [1.59, 2.02], "Ni": [-2.4, -1.54]}, "in_the_lower_crystal": {"Al": 1.93, "Ni": -1.94}}}, "structure": {"repeat_in_the_plane_A": [[4.9602, 0.0, 0.0], [1.6534, 14.223, 0.0]], "lower_crystal": {"fills_the_heights_below_A": -0.122, "vectors_A": [[-4.9602, 0.0, 0.0], [-1.6534, -14.223, 0.0], [0.0, -4.0363, 0.3329]], "atoms_A": [["Ni", 4.121, 3.925, 3.373], ["Al", 4.947, 4.118, 5.704]]}, "atoms_between_A": [["Al", 1.654, 1.626, 0.055], ["Ni", 4.133, 1.624, 0.059], ["Al", 3.283, 11.811, 0.367], ["Ni", 5.761, 11.809, 0.368], ["Al", 3.276, 7.763, 0.695], ["Ni", 5.752, 7.764, 0.696], ["Al", 3.32, 3.737, 1.06], ["Ni", 0.842, 3.741, 1.061], ["Al", 4.954, 13.931, 1.378], ["Ni", 2.474, 13.926, 1.373], ["Al", 4.917, 9.882, 1.682], ["Ni", 2.437, 9.883, 1.673], ["Al", 4.958, 5.84, 2.051], ["Ni", 2.479, 5.846, 2.048], ["Al", 4.985, 1.824, 2.394], ["Ni", 2.507, 1.826, 2.401], ["Al", 1.616, 12.005, 2.681], ["Ni", 4.095, 12.006, 2.685], ["Al", 1.599, 7.95, 3.006], ["Ni", 4.074, 7.946, 3.0], ["Al", 1.703, 3.933, 3.411], ["Ni", 4.192, 3.934, 3.415], ["Al", 3.313, 14.137, 3.707], ["Ni", 5.793, 14.13, 3.707], ["Al", 3.225, 10.068, 3.976], ["Ni", 5.693, 10.07, 3.981], ["Al", 3.311, 6.019, 4.398], ["Ni", 0.835, 6.019, 4.399], ["Al", 3.363, 2.031, 4.746], ["Ni", 0.896, 2.035, 4.737], ["Al", 4.921, 12.216, 4.989], ["Ni", 2.441, 12.215, 4.984], ["Al", 4.873, 8.126, 5.3], ["Ni", 2.372, 8.114, 5.305], ["Al", 5.035, 4.116, 5.787], ["Ni", 2.57, 4.121, 5.797], ["Al", 4.978, 0.133, 6.029], ["Ni", 2.495, 0.136, 6.052], ["Ni", 4.019, 10.28, 6.254], ["Al", 1.554, 10.256, 6.238], ["Ni", 4.166, 6.179, 6.759], ["Al", 1.675, 6.175, 6.779], ["Ni", 4.205, 2.239, 7.11], ["Al", 1.718, 2.247, 7.137], ["Ni", 5.786, 12.424, 7.277], ["Al", 3.305, 12.437, 7.288], ["Al", 3.209, 8.298, 7.536], ["Ni", 5.657, 8.263, 7.576], ["Al", 3.38, 4.299, 8.211], ["Ni", 0.9, 4.322, 8.249], ["Ni", 0.847, 0.322, 8.356], ["Al", 3.343, 0.335, 8.38], ["Ni", 2.436, 10.476, 8.448], ["Al", 4.933, 10.48, 8.483], ["Ni", 2.558, 6.376, 9.155], ["Al", 4.993, 6.379, 9.251], ["Al", 4.991, 2.406, 9.539], ["Al", 1.683, 12.589, 9.582], ["Ni", 4.188, 12.609, 9.614], ["Ni", 2.511, 2.43, 9.596], ["Ni", 4.055, 8.563, 9.698], ["Al", 1.616, 8.526, 9.734], ["Al", 1.681, 4.528, 10.639], ["Al", 3.32, 10.639, 10.65], ["Al", 1.681, 0.408, 10.645], ["Ni", 4.18, 4.498, 10.656], ["Ni", 5.842, 10.609, 10.692], ["Ni", 4.191, 0.403, 10.686], ["Al", 4.981, 8.625, 11.844], ["Ni", 2.512, 8.682, 11.869], ["Ni", 2.512, 12.605, 11.943], ["Al", 4.997, 12.586, 11.942], ["Ni", 0.849, 2.393, 11.97], ["Al", 3.345, 2.41, 11.969], ["Al", 3.332, 6.386, 12.133], ["Ni", 0.865, 6.353, 12.38], ["Ni", 5.883, 10.519, 13.141], ["Al", 3.36, 10.516, 13.192], ["Ni", 4.229, 0.32, 13.219], ["Al", 1.72, 0.315, 13.268], ["Ni", 4.246, 4.343, 13.335], ["Al", 1.743, 4.307, 13.399], ["Ni", 4.078, 8.279, 13.98], ["Al", 1.617, 8.309, 13.994], ["Ni", 4.207, 12.465, 14.272], ["Al", 1.705, 12.462, 14.294], ["Ni", 2.582, 2.264, 14.374], ["Al", 5.043, 2.258, 14.422], ["Ni", 2.553, 6.192, 14.737], ["Al", 5.015, 6.196, 14.774], ["Al", 4.944, 10.276, 15.327], ["Ni", 2.433, 10.288, 15.367], ["Al", 3.377, 0.167, 15.531], ["Ni", 0.882, 0.154, 15.552], ["Al", 3.41, 4.136, 15.757], ["Ni", 0.931, 4.136, 15.763], ["Ni", 5.725, 8.123, 16.241], ["Al", 3.267, 8.134, 16.248], ["Al", 3.314, 12.242, 16.578], ["Ni", 5.785, 12.242, 16.589], ["Al", 1.752, 2.062, 16.805], ["Ni", 4.24, 2.065, 16.82], ["Al", 1.704, 6.036, 17.142], ["Ni", 4.186, 6.042, 17.158], ["Ni", 4.061, 10.097, 17.575], ["Al", 1.598, 10.085, 17.604], ["Al", 1.691, 14.165, 17.866], ["Ni", 4.17, 14.165, 17.849], ["Al", 5.049, 3.957, 18.147], ["Ni", 2.58, 3.959, 18.133], ["Al", 4.943, 7.968, 18.55], ["Ni", 2.458, 7.958, 18.547], ["Al", 4.951, 12.029, 18.885], ["Ni", 2.473, 12.027, 18.89], ["Al", 3.377, 1.852, 19.162], ["Ni", 0.906, 1.851, 19.17], ["Al", 3.352, 5.864, 19.504], ["Ni", 0.879, 5.866, 19.509], ["Al", 3.284, 9.901, 19.886], ["Ni", 5.758, 9.9, 19.886], ["Al", 3.334, 13.956, 20.184], ["Ni", 5.813, 13.95, 20.183], ["Al", 1.716, 3.765, 20.493], ["Ni", 4.2, 3.764, 20.495], ["Al", 1.657, 7.791, 20.864], ["Ni", 4.135, 7.79, 20.869], ["Al", 1.653, 11.832, 21.198], ["Ni", 4.133, 11.835, 21.199], ["Al", 4.997, 1.65, 21.501], ["Ni", 2.517, 1.654, 21.498], ["Al", 4.991, 5.68, 21.839], ["Ni", 2.512, 5.684, 21.842], ["Al", 4.961, 9.718, 22.193], ["Ni", 2.482, 9.718, 22.204], ["Al", 4.976, 13.762, 22.51], ["Ni", 2.495, 13.758, 22.51], ["Al", 3.336, 3.57, 22.833], ["Ni", 0.856, 3.57, 22.828], ["Al", 3.316, 7.602, 23.184], ["Ni", 5.793, 7.604, 23.18], ["Al", 3.313, 11.646, 23.516], ["Ni", 5.791, 11.644, 23.513]], "upper_crystal": {"fills_the_heights_above_A": 23.672, "vectors_A": [[4.9602, 0.0, 0.0], [1.6534, 14.223, 0.0], [0.0, 4.0363, 0.3329]], "atoms_A": [["Ni", 2.493, 10.298, 15.183], ["Al", 1.666, 10.105, 17.514]]}}, "notes_on_the_results": {"doubts": ["Few or none of the search's random starts led straight to this form, so a lower one may well exist.", "The bicrystal in which it was searched was distorted even in its grains' middles, so thicker grains may have another form."]}, "run_times": ["r²SCAN relaxation between two leads, in our DFT code (226 atoms): 417 s on 32 vCPUs (AMD EPYC).", "r²SCAN transmission in our DFT code (322 atoms): 391 s on one H100.", "PBEsol transmission in our DFT code (322 atoms): 323 s on one H100.", "LAK transmission in our DFT code (322 atoms): 812 s on one H100."]}